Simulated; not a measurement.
{"formula": "DyMnO3", "space_group": "P6_3cm", "property": "refractive index and optical absorption", "method": {"name": "r²SCAN+U by independent particles, moved to HSE06's gap, without excitons, local fields, phonons or spin–orbit coupling", "program": "our DFT code", "known_error": "We have no test on magnets or with 4f electrons held in the core, and in our tests on 54 other crystals with direct gaps over 1.2 eV, it missed the refractive index measured below the gap by 3% on average."}, "notes": ["The onsets share the error of HSE06's gap. In our tests on 44 magnetic insulators of 3d metals, HSE06 missed the measured gap, mostly an edge of absorption, by 0.7 eV on average, and was usually too wide.", "The remaining notes are on the crystal's structure and ground state.", "Dy is calculated as trivalent, with its 4f electrons held in the core, so their moment and levels are left out. Its PAW file is pslibrary's, regenerated with an added f projector that was set by agreement with VASP.", "In our tests on oxides, the gap in r²SCAN with a U missed measured ones by 0.5 eV on average, and was about as often too wide as too narrow.", "r²SCAN+U can choose the wrong magnetic order, or give one to a crystal that really has none."], "caution": "Some of these results are doubtful; see the notes after them.", "structure": {"cell": {"a": 6.133, "c": 11.438}, "sites": [["Dy", "2a", 0, 0, 0], ["Dy", "4b", "1/3", "2/3", 0.0454], ["Mn", "6c", 0.3337, 0, 0.276], ["O", "2a", 0, 0, 0.2995], ["O", "4b", "1/3", "2/3", 0.2559], ["O", "6c", 0.3058, 0, 0.1127], ["O", "6c", 0.3602, 0, 0.439]], "relaxed_in": "r²SCAN+U (U = 1.7 eV on Mn)", "starting_structure": "a calculated one from the Materials Project"}, "values": {"refractive_index_at_long_wavelengths": 2.08, "electronic_permittivity": 4.34, "refractive_index_at_589_nm": 2.19, "refractive_index_at_589_nm_by_polarisation": {"across c": 2.17, "along c": 2.22}, "birefringence_at_long_wavelengths": 0.094, "birefringence_at_589_nm": 0.053, "abbe_number": null, "onset_of_direct_absorption_at_1_per_μm_eV": 2.61, "onset_above_band_gap_eV": 0.01, "onset_of_direct_absorption_at_10_per_μm_eV": 3.97, "direct_absorption_at_589_nm_per_μm": 0, "efficiency_of_an_ideal_solar_cell_0.5_μm_thick_by_direct_absorption_percent": 10.3}, "ground_state": {"method": "r²SCAN+U", "program": "our DFT code", "energy_above_hull_meV_per_atom": 0, "magnetic_order_without_4f_moments": "ferrimagnetic", "kind_of_order_is_decided_in_this_method": false}, "notes_on_the_results": {"notes": ["Every transition is moved up by 1.30 eV, which makes the least direct gap 2.60 eV, as in HSE06. That is also its band gap.", "The transition across r²SCAN+U's least direct gap, at Γ, is weak: its Kane energy 2|p|²/m is 0.40 eV, as a mean over polarisations (0.60 across c and 0.00 along c). No transition at that point up to 3.0 eV higher has a mean Kane energy of 1 eV.", "Some polarisation reaches 1 per μm at 2.60 eV, and at 3.49 eV all of them do, a spread of 0.89 eV. By axis, it is first reached at 2.60 eV across c and 3.49 eV along c.", "Up to 10 eV, the mean ε₂, smoothed by 0.1 eV, has peaks of 1.2 at 2.9 eV, 1.9 at 4.2 eV and 3.9 at 7.2 eV.", "The mean index rises by 0.1691 from 656 to 486 nm, for an Abbe number of 7.0, which doesn't count, since the crystal absorbs at or near those wavelengths.", "Sunlight (AM1.5G) offers 5.0 mA/cm² above the band gap of 2.60 eV, of which a film 500 nm thick on a mirror, with no reflection at its front, absorbs 4.9. With only the radiative loss of a perfect absorber with that gap, a film's efficiency would be 10.3%.", "In a magnet one shift for all transitions is crude, and those within an ion's own shell, which colour many such crystals, are missing. Its magnetic order, with its orbitals, has less symmetry than the given structure, and so adds to any difference between polarisations. Domains, or warmth, would average that part out. The 4f electrons of Dy are held in the core, so every transition from or to them is missing, and the real crystal can absorb light below these onsets.", "The order of its spins splits polarisations that the given structure makes alike, so the spread of the onsets is unsure, and the birefringence may owe something to that order.", "The remaining notes are on the crystal's structure and ground state.", "The magnetic order is undecided, since the lowest states are too close to rank with confidence.", "The gap depends on the order: in r²SCAN+U and on the same k-points, another state, with opposed spins and no net moment, has a gap that is 0.06 eV wider."]}, "run_times": {"this_property": ["Our DFT code, HSE06 single point with band energies (30 atoms, 24 k-points, bands at 3 k-points, spin-polarised): 13 min on 16 vCPUs (AMD EPYC).", "Our DFT code, r²SCAN+U single point with independent-particle optics (30 atoms, 320 k-points, 280 bands, k·p interpolation between the k-points, spin-polarised): 6.7 min on 16 vCPUs (AMD EPYC).", "Our DFT code, r²SCAN+U single point with independent-particle optics (30 atoms, 320 k-points, 1 k-point for the optics, 98 empty bands, spin-polarised): 3.6 min on 16 vCPUs (AMD EPYC).", "Together these used 6.1 vCPU-hours."]}}